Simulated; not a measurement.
{"formula": "Ni2NbSn", "space_group": "Fm-3m", "property": "relaxed structure and ground state", "method": {"name": "BEEF-vdW", "program": "VASP 6.6.1", "in_general": "The crystal is relaxed with density functional theory in VASP, a plane-wave PAW code, using BEEF-vdW, a nonlocal van der Waals functional that was trained on molecules, solids and surfaces, with spin. DFT starts from a learned potential's guess (PET-MAD or PET-OMat) where that lies near the starting structure, and from the starting structure too where the guess goes far. A few collinear magnetic orders are tried wherever a moment survives, and the relaxation keeps the starting symmetry unless such an order lowers it. All this is at 0 K, for perfectly ordered crystals, without zero-point energy, spin–orbit coupling or a Hubbard U. VASP gives the energies, forces and stresses, and our own optimiser moves the atoms and the cell, with the stress corrected for the finite cutoff."}, "structure": {"cell": {"a": 6.224}, "sites": [["Ni", "8c", 0.25, 0.25, 0.25], ["Nb", "4a", 0, 0, 0], ["Sn", "4b", 0.5, 0.5, 0.5]], "relaxed_in": "BEEF-vdW", "starting_structure": "a measured one from the Crystallography Open Database", "before_relaxation": {"space_group": "Fm-3m", "cell": {"a": 6.179}, "sites": [["Ni", "8c", 0.25, 0.25, 0.25], ["Nb", "4a", 0, 0, 0], ["Sn", "4b", 0.5, 0.5, 0.5]]}}, "values": {"volume_Å3_per_atom": 15.07, "density_g_per_cm3": 9.07, "formation_energy_eV_per_atom": -0.192, "band_gap_eV": 0.0, "magnetic_order": "none"}, "measured": ["Measured at an unlisted temperature: a = 6.179 Å (Wernick et al., Materials Letters 2, 90, 1983; COD 1539316). The relaxed volume is 2.2% larger."], "notes_on_the_results": {"notes": ["Relaxed Ni₂NbSn: space group Fm-3m, 4 atoms in the primitive cell, 15.07 Å³ per atom, 9.07 g/cm³", "Neighbours: Ni has 4 Nb at 2.69 Å, 4 Sn at 2.69 Å and 6 Ni at 3.11 Å. Nb has 8 Ni at 2.69 Å and 6 Sn at 3.11 Å. Sn has 8 Ni at 2.69 Å and 6 Nb at 3.11 Å.", "Formation energy: −0.192 eV per atom, from ferromagnetic fcc Ni (space group Fm-3m), bcc Nb (space group Im-3m) and grey Sn (space group Fd-3m).", "Magnetism: no moments. No lower state came from starting with parallel spins.", "Band gap (BEEF-vdW): none, so it is a metal. The density of states at the Fermi level, averaged over about 0.1 eV, is 0.61 per eV per atom."]}, "run_times": {"this_calculation": ["VASP, BEEF-vdW single point, 3 runs (4 atoms, light settings): from 16 s (7×7×7 k-mesh) to 2.2 min (7×7×7 k-mesh, spin-polarised) on 16 vCPUs, summing to 3.0 min.", "The learned potential PET-OMat, finite-difference Hessian to precondition DFT's relaxation, 2 runs (4 atoms): 9 to 10 s each on 4 vCPUs (Intel Xeon).", "VASP, BEEF-vdW relaxation, 2 runs (4 atoms): 54 s (7×7×7 k-mesh, 3 steps) and 3.2 min (12×12×12 k-mesh, 7 steps) on 16 vCPUs (Intel Xeon).", "VASP, BEEF-vdW single point with band energies (4 atoms, 9×9×9 k-mesh, bands at 72 k-points): 43 s on 16 vCPUs (Intel Xeon).", "Together these used 2.1 vCPU-hours."]}}